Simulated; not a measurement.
{"formula": "TlWH2Cl8", "space_group": "P-1", "property": "a calculation that gave no result", "of": {"calculation": "magnetocrystalline anisotropy", "settings": {"functional": "r2SCAN", "self-consistent": false}}, "method": {"name": "magnetocrystalline anisotropy, for the crystal as relaxed in r²SCAN+U+rVV10 (U = 3 eV on W)", "program": "dft"}, "notes": ["The remaining notes are on the crystal's structure and ground state.", "The magnetic orders were compared without spin–orbit coupling, which is strong on W, and can change which is lowest.", "r²SCAN+U+rVV10 can choose the wrong magnetic order, or give one to a crystal that really has none.", "A U can give moments to a compound with one d electron that really has none, as it does the metal SrVO₃, and VO₂, whose ions really pair."], "caution": "The crystal's structure or ground state is in some doubt; see the notes after the results.", "structure": {"cell": {"a": 6.277, "b": 5.984, "c": 7.676, "alpha": 77, "beta": 84.39, "gamma": 79.47}, "sites": [["Tl", "1a", 0, 0, 0], ["W", "1g", 0, 0.5, 0.5], ["H", "2i", 0.4098, 0.3785, 0.1893], ["Cl", "2i", 0.2054, 0.1354, 0.5562], ["Cl", "2i", 0.3019, 0.6521, 0.3377], ["Cl", "2i", 0.1076, 0.5573, 0.7702], ["Cl", "2i", 0.4541, 0.2043, 0.107]], "relaxed_in": "r²SCAN+U+rVV10 (U = 3 eV on W)", "starting_structure": "a calculated one from the Alexandria database"}, "ground_state": {"method": "r²SCAN+U+rVV10", "program": "dft", "energy_above_hull_meV_per_atom": 13, "magnetic_order": "ferromagnetic", "kind_of_order_is_decided_in_this_method": false}, "notes_on_the_results": {"notes": ["The anisotropy is not settled, since second variation couldn't be solved, and self-consistent runs alone aren't made for an order of so low a symmetry. The finest k-mesh has 60 points, with a smearing of 0.05 eV.", "The remaining notes are on the crystal's structure and ground state.", "The crystal's relaxation moved far from the starting structure.", "The crystal's strongest bonds, judged by their lengths, formed chains before its relaxation, and now form a three-dimensional network.", "Started from a learned potential's guess instead, DFT relaxes the crystal into another form, with space group P-1 and 23.08 Å³ per atom, which is 3 meV per atom lower.", "The gap in r²SCAN+U+rVV10 may be too narrow, but a U on Mo or W can also open a gap in a crystal that is really a metal."]}, "run_times": {"this_calculation": ["r²SCAN single point with force-theorem magnetic anisotropy, stopped by an error (12 atoms, 40 k-points, spin-polarised): 48 s on 16 vCPUs (Intel Xeon).", "r²SCAN single point (12 atoms, 40 k-points, spin-polarised): 63 s on 4 vCPUs (Intel Xeon).", "r²SCAN single point (12 atoms, 60 k-points, spin-polarised): 23 s on 16 vCPUs (Intel Xeon).", "pymatgen, Ewald sums of magnetic dipoles: 1 s on 4 vCPUs (Intel Xeon).", "Together these used 23 vCPU-minutes."]}}